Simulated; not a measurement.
{"formula": "CaTa2O(P4O13)(P2O7)", "space_group": "C2/m", "property": "point defect", "of": {"defect": "interstitial H"}, "method": {"name": "r²SCAN supercell at one k-point, searched from several starting structures in PBEsol, corrected for its size, and set against HSE06's band edges", "program": "VASP 6.6.1, with our DFT code for the band edges and the permittivity, and pydefect 0.10.1 for the correction"}, "notes": ["Charges from +1 to −3 were calculated, in a supercell of 120 atoms whose images lie 10.6 Å apart. There, at one mean-value k-point, away from Γ, VASP relaxed 16 defect structures with PBEsol, and then, with r²SCAN, the best at each charge that the defect held. A relaxation stops, often at its first step in the second functional, once it is predicted to gain under 4 meV more in the first or 8 meV in the second, and that gain is counted. One that runs out of steps may have up to 50 meV left. The size correction (after Kumagai and Oba) uses a static permittivity of 6.7 to 7.9 by axis.", "Only its likeliest places were calculated, so a lower one may have been missed. Only the nearest neighbours are listed, so longer bonds may be left out. In such a compound of Ta, HSE06's gap may be too wide as well as too narrow, and the levels' depths err with it. The edges' error also passes into the formation energies of charged states, and of those with a shallow or localised carrier.", "The remaining notes are on the crystal's structure and ground state.", "In a wide-gap oxide of Ti, V, Nb, Ta, Mo or W, the gap in r²SCAN is typically 0 to 15% below the measured edge of absorption, by our tests."], "values": {"host_band_gap_eV": 4.82, "stable_charges": [1, 0], "further_charges_may_be_stable": true, "transition_levels": [{"charges": "+1/0", "above_valence_band_eV": 3.82, "below_conduction_band_eV": 1.0, "kind": "electron localised at the defect"}], "formation_energy_with_fermi_level_at_valence_band_top_eV": {"+1": -2.79, "0": 1.02, "-1": 6.14}, "formation_energy_with_fermi_level_in_mid_gap_eV": -0.39, "growth_for_these_energies": {"favours_the_defect": "most", "chemical_potentials_from_elements_at_0_K_eV": {"H": -0.71}, "in_equilibrium_with": ["H₂ gas at 1000 K and 1 bar"]}, "unpaired_electrons": {"+1": 0, "0": 1}, "capture_of_a_carrier": {"charge_before": 0, "captures": "hole", "zero_phonon_line_eV": 3.82, "relaxation_energy_eV": 0.87, "mean_phonon_energy_meV": 125, "huang_rhys_factor": 6.9, "classical_barrier_to_nonradiative_capture_eV": 2.5, "emission_peak_if_radiative_eV": 2.95, "emission_width_at_300_K_eV": 0.78}}, "structure": {"cell": {"a": 13.312, "b": 10.642, "c": 12.413, "beta": 96.08}, "sites": [["Ca", "4i", 0.2248, 0, 0.6334], ["Ta", "4g", 0, 0.2444, 0], ["Ta", "4i", 0.2867, 0, 0.3209], ["P", "4i", 0.1403, 0, 0.9088], ["P", "4i", 0.3434, 0, 0.043], ["P", "8j", 0.0597, 0.2644, 0.6027], ["P", "8j", 0.1108, 0.2399, 0.267], ["O", "4h", 0, 0.3321, 0.5], ["O", "4i", 0.1265, 0, 0.7896], ["O", "4i", 0.2595, 0, 0.9428], ["O", "4i", 0.2779, 0, 0.4601], ["O", "4i", 0.2974, 0, 0.1463], ["O", "8j", 0.0245, 0.1956, 0.3385], ["O", "8j", 0.0573, 0.2386, 0.1497], ["O", "8j", 0.0943, 0.3815, 0.9722], ["O", "8j", 0.0988, 0.1161, 0.9647], ["O", "8j", 0.1014, 0.3701, 0.6764], ["O", "8j", 0.1306, 0.1702, 0.5689], ["O", "8j", 0.1518, 0.364, 0.2991], ["O", "8j", 0.185, 0.1312, 0.2774]], "relaxed_in": "r²SCAN", "starting_structure": "a guess, made by putting other elements into another crystal's structure, and relaxing or resizing it with learned potentials"}, "ground_state": {"method": "r²SCAN", "program": "our DFT code", "energy_above_hull_meV_per_atom": 0, "magnetic_order": "none"}, "notes_on_the_results": {"notes": ["Aligned by the mean electrostatic potential, HSE06's valence-band top lies 0.81 eV below r²SCAN's, and its conduction-band bottom 0.31 eV above r²SCAN's, whose gap is 3.70 eV with the supercell's settings. These values leave out spin–orbit coupling, which narrows the ground state's gap by 0.04 eV. Unless it is said below, a deep level stays put while those edges move, so its depth changes by that edge's shift.", "At the level (+1/0) the electron is localised on a single Ta (one with 6 O neighbours). Its energy is taken from the orbital that it fills, in the distorted cell with that orbital empty, since r²SCAN would spread it out, and moves with the conduction-band bottom from r²SCAN to HSE06. It isn't known whether the defect can turn negative, since no starting structure put a second electron into the first one's distortion.", "At a charge of +1, it has 1 O at 0.98 Å. At a charge of 0 the defect has the localised electron. 78% of its orbital is on one Ta. The Ta's 6 bonds to O, of 1.94 to 2.01 Å, lengthen by between 0.02 and 0.08 Å.", "At a charge of −1 it or the atoms near it can rearrange, but the best such structure that was found misses being stable by 0.30 eV where it comes nearest: it has 1 P at 1.42 Å.", "At a charge of 0 the defect can capture a hole from the valence-band top, which frees 3.82 eV. The atoms then move, by 1.5 amu^½ Å in mass-weighted distance, and give 0.87 eV to phonons, so the emission peaks at 2.95 eV. Of that relaxation, 0.33 eV is the correction for the cell's size, mostly for the ions' polarisation beyond it. The motion and its forces are only those within the cell. By the forces that set off that motion, the phonons' mean energy is 125 meV, and so the Huang–Rhys factor is 6.9. That makes the band 0.78 eV wide at half its height in the cold, and 0.78 eV at 300 K. The two states' parabolas cross 2.5 eV up, which is the classical barrier to capture without light. Any error in HSE06's gap passes into these energies. Stiff modes rule the phonons' mean energy, so the Huang–Rhys factor is a lower bound. The hole is taken from its band's edge, though by this method it first traps itself in this crystal, by 1.19 eV, which would lower the zero-phonon line by as much. In our tests in GaN, this method's emission peaks were 0.15 to 0.9 eV too low.", "By this method an electron also traps itself in the perfect crystal, by 0.63 eV, so no more than the rest of its depth binds it to the defect.", "H₂ is taken as no richer than at 1000 K and 1 bar, and all else is at 0 K. Steam and hydrogen's other gaseous compounds are counted only as solids at 0 K, so in a crystal that hydrogen reduces easily the true formation energy is higher. With the Fermi level less than 2.79 eV above the valence-band top its energy is below zero, so it would form until it had pushed the Fermi level back."], "on_the_method": {"known_error": "This sort of defect wasn't checked systematically, but donors' levels deeper than 0.1 eV were 0.4 eV from measured ones on average, and anion vacancies' 0.6 eV; formation energies were 0.5 eV off for Schottky and Frenkel pairs, nearly all in halides, and a like calculation of neutral oxygen vacancies was 0.8 eV off."}}, "run_times": {"this_property": ["Our DFT code, r²SCAN single point (60 atoms, 16 k-points): 8 s on 16 vCPUs (AMD EPYC).", "Our DFT code, HSE06 single point with band energies (60 atoms, 9 k-points, bands at 1 k-point): 4.2 min on 32 vCPUs (Intel Xeon).", "Our DFT code, r²SCAN single point with band energies (60 atoms, 30 k-points, bands at 4 k-points): 17 s on 16 vCPUs (AMD EPYC).", "Our DFT code, r²SCAN DFPT Γ-point phonons, permittivity and Born charges with their ground state (60 atoms, 16 k-points, further k-points of its own for the field's response): 7.6 min on 16 vCPUs (Intel Xeon).", "pydefect, finite-size charge corrections, 21 runs: 2 to 5 s each on 4 vCPUs (AMD EPYC), summing to 54 s.", "Its runs, timed or not, include those on the perfect crystal, and any on an element, but not those behind its hull of competing phases."]}}